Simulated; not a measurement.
{"formula": "C22H24Eu2O16", "space_group": "P-1", "property": "band gap", "method": {"name": "HSE06, without phonons or spin–orbit coupling", "program": "dft", "known_error": "We have no test on trivalent europium, whose empty 4f level may set the gap, and in our tests on three chalcogenides of divalent europium, whose gaps start from 4f levels, HSE06 was 1 to 1.5 eV narrower than the measured gap."}, "notes": ["The least direct gap is taken within one spin.", "HSE06 with spin–orbit coupling isn't set up here for magnets.", "Spin–orbit coupling, which is left out, splits a partly filled f shell, and may change this gap markedly.", "Coordinates of k are in the reciprocal axes of the conventional cell.", "The remaining notes are on the crystal's structure and ground state.", "r²SCAN puts Eu's filled 4f levels too high, which narrows the gap of a compound of divalent Eu or closes it, and its volume can be 5% too small. It also binds trivalent Eu too weakly, by about 0.6 eV for each Eu atom beyond its usual error, in our test against measurement.", "r²SCAN+rVV10 can choose the wrong magnetic order, or give one to a crystal that really has none."], "caution": "The crystal's structure or ground state is in some doubt; see the notes after the results.", "values": {"band_gap_eV": 2.5, "gap_type": "indirect", "valence_top_at": "Γ", "conduction_bottom_at": "zone-boundary point k = (−0.5, 0.5, 0.5)", "least_direct_gap_eV": 2.54, "least_direct_gap_at": "zone-boundary point k = (0, 0, 0.5)", "band_gap_with_spin_orbit_eV": null}, "structure": {"cell": {"a": 6.777, "b": 9.858, "c": 10.57, "alpha": 90.91, "beta": 110.65, "gamma": 108.13}, "sites": [["Eu", "2i", 0.246, 0.4091, 0.0802], ["H", "2i", -0.0061, 0.6499, 0.6756], ["H", "2i", 0.1204, 0.8825, 1.0114], ["H", "2i", 0.1175, 0.8672, 0.3467], ["H", "2i", 0.1411, 0.4143, 0.5838], ["H", "2i", 0.1346, 0.6041, 0.4301], ["H", "2i", 0.2373, 0.7662, 0.0447], ["H", "2i", 0.187, 0.8421, 0.5895], ["H", "2i", 0.2721, 0.6726, 0.6849], ["H", "2i", 0.0915, 0.1436, 0.87], ["H", "2i", 0.3306, 0.252, 0.8752], ["H", "2i", 0.4272, 0.3257, 0.4531], ["H", "2i", 0.3847, 0.0576, 0.7655], ["C", "2i", 0.0219, 0.472, 0.569], ["C", "2i", 0.1172, 0.5964, 0.6869], ["C", "2i", 0.2333, 0.1134, 0.2385], ["C", "2i", 0.1748, 0.5451, 0.8238], ["C", "2i", 0.2, 0.9618, 0.4236], ["C", "2i", 0.2679, 0.0979, 0.3846], ["C", "2i", 0.2406, 0.9477, 0.56], ["C", "2i", 0.3747, 0.2197, 0.4829], ["C", "2i", 0.3501, 0.0687, 0.6586], ["C", "2i", 0.4169, 0.2053, 0.6201], ["C", "2i", 0.4658, 0.6643, 0.2762], ["O", "2i", 0.1206, 0.0053, 0.1489], ["O", "2i", 0.0295, 0.5046, 0.8782], ["O", "2i", 0.116, 0.7892, -0.0245], ["O", "2i", 0.1956, 0.2442, 0.8928], ["O", "2i", 0.3257, 0.2378, 0.214], ["O", "2i", 0.3667, 0.5376, 0.8859], ["O", "2i", 0.4171, 0.6784, 0.1492], ["O", "2i", 0.4175, 0.541, 0.3116]], "relaxed_in": "r²SCAN+rVV10", "starting_structure": "a measured one from the Crystallography Open Database"}, "ground_state": {"method": "r²SCAN+rVV10", "program": "dft", "energy_above_hull_meV_per_atom": 112, "band_gap_eV": 0.46, "magnetic_order": "ferromagnetic", "kind_of_order_is_decided_in_this_method": false}, "notes_on_the_results": {"notes": ["Both edges belong to the majority spin.", "The remaining notes are on the crystal's structure and ground state.", "The crystal's relaxation moved far from the starting structure.", "Its Eu has a moment of about 6 μB, which marks it as trivalent, or nearly so. The real trivalent ion has no moment in its ground state, since its orbital moment, which is left out here, cancels its spin. r²SCAN+rVV10 also puts its one empty majority-spin 4f level at or just above the Fermi level, which closes any real gap or makes it far too narrow.", "The magnetic order is undecided, since the lowest states are too close to rank with confidence."]}, "run_times": {"this_property": ["HSE06 single point with band energies (64 atoms, 12 k-points, bands at 6 k-points, spin-polarised): 1.9 min on 32 vCPUs (AMD EPYC)."]}}